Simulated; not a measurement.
{"material": "amorphous Sb₃₆Ge₁₇Te₄₇", "family": "selector and phase-change alloys", "design": {"base": "Te", "second": "Sb", "second_percent": 36, "third": "Ge", "third_percent": 17, "fourth": null, "fourth_percent": 0}, "nominal_atomic_percent": {"Ge": 17.0, "Sb": 36.0, "Te": 47.0}, "method": "One cell of this glass, which learned potentials quenched from the melt and DFT then relaxed. One cell's values scatter about the glass's. The melts were cooled under a load, which was chosen to bring six trial glasses near their measured densities. So fast a quench leaves more disorder than a real glass has, and the composition may really crystallise or unmix. The cells were relaxed in r²SCAN+rVV10 at one k-point, without spin, first by VASP and then more tightly by our DFT code, which moved this cell's atoms by up to 0.06 Å. The density, the neighbours, the spectrum and HSE06's levels are our DFT code's, of the cells as it left them. The moduli, the formation energy and any dielectric constant are VASP's, of the cells as VASP had left them. A cell counts as relaxed if no force is over 0.15 eV/Å. A learned potential proposes how the ions follow a strain or a field, and directions in which it slides are pinned. That can leave one cell's modulus a fifth too high. The moduli are Voigt's averages, an upper bound. Neighbours are counted within 0.4 Å of the sum of their covalent radii but not across four-membered rings, and their means are over the atoms. The mean bond length averages each kind of bond's median. The formation energy is from the elements' crystals and molecules, whose runs had their own cutoff and k-meshes, with no correction. The electrons' responses are plain r²SCAN's. The spectrum is our DFT code's, of independent electrons on a 2×2×2 mesh, with the empty bands raised by HSE06's shift. Tauc's line is fitted where α is 100,000 to 400,000 per cm. The index is at 1550 nm, from that spectrum alone. The index leaves out the defects' absorption, below the Tauc gap or under 0.25 eV in r²SCAN. A nearly gapless cell's index can be a fifth from the others'. In plain r²SCAN this cell's gap is 0.34 eV at Γ, but 0.07 eV on the spectrum's mesh, so a gap at Γ overstates its band gap.", "check_against_measurements": {"summary": "Against measurements on chalcogenide films and glasses, this method's mean error, and its root-mean-square error in a change, were: density 3% low and 4% (32 cases, and 1 with no value); Young's modulus 14% low and 20% (32 cases); index 7% high and 11% (18 cases); dielectric constant κ 4% high and 24% (8 cases, and 2 with no value); Tauc gap 22% low and 29% (27 cases). Over amorphous materials of all sorts, they were 1% high and 2% for 50 bond lengths, and 1% high and 13% for 53 coordination numbers. Between like materials the Tauc gap did no better than predicting no change. There were too few cases to judge dielectric constant κ. No formation energy or thermal conductivity was compared. The check didn't have our DFT code's relaxation, spectra and levels, so the errors with those are untested.", "properties": {"density": {"bar": "met", "least_change_taken_as_resolved": "10%"}, "Young's modulus": {"bar": "missed, with an error in a change of 20%, against a bar of 13% and 44% for predicting no change", "least_change_taken_as_resolved": "22%"}, "refractive index": {"bar": "missed, with an error in a change of 11%, against a bar of 3.5% and 22% for predicting no change", "least_change_taken_as_resolved": "13%"}, "mean bond length": {"bar": "missed, with an error in a change of 2.7% among films, against a bar of 2% and 22% for predicting no change", "least_change_taken_as_resolved": "4%"}, "mean coordination number": {"bar": "missed, with an error in a change of 13% (15% among films), against a bar of 10% and 69% for predicting no change", "least_change_taken_as_resolved": "17%"}}, "failed": {"Tauc gap, between like materials": "an error in a change of 29%, against a bar of 9% and 24% for predicting no change"}}, "atoms_in_the_cell": {"Ge": 17, "Sb": 36, "Te": 47}, "density_g_per_cm3": 5.843, "youngs_modulus_gpa": null, "mean_coordination": 2.82, "mean_bond_length_angstrom": 2.816, "formation_energy_ev_per_atom": 0.053, "refractive_index": 5.322, "tauc_gap_ev": 0.464, "bulk_modulus_gpa": null, "shear_modulus_gpa": null, "hse06_gap_between_levels_at_gamma_ev": 0.473, "failures": ["It gave no response to a field. As VASP had left it, its gap in r²SCAN is under 0.25 eV, which is too narrow for a finite field."], "structure_from_the_learned_potential": {"cubic_cell_side_angstrom": 14.655, "positions_angstrom": {"Ge": [[1.256, 10.76, 8.504], [8.935, 8.042, 10.063], [11.028, 1.421, 0.107], [3.737, 4.959, 12.947], [1.055, 7.39, 13.384], [4.198, 12.422, 13.364], [4.532, 12.237, 6.718], [0.251, 0.926, 2.021], [8.652, 13.187, 6.437], [2.317, 7.342, 9.765], [2.593, 14.413, 13.372], [11.829, 0.689, 11.139], [2.003, 9.43, 12.16], [0.953, 13.038, 11.825], [6.37, 11.838, 12.135], [6.475, 11.73, 4.037], [3.542, 13.937, 2.676]], "Sb": [[7.801, 0.99, 3.458], [4.648, 6.04, 10.57], [9.713, 0.887, 8.883], [4.744, 8.515, 12.028], [7.935, 9.728, 2.693], [11.966, 6.84, 12.441], [7.481, 3.288, 9.906], [8.887, 5.002, 7.529], [12.586, 12.95, 4.544], [12.969, 12.803, 0.13], [13.449, 1.86, 6.955], [11.338, 4.337, 4.211], [0.847, 1.546, 10.081], [1.765, 3.135, 12.97], [7.286, 0.747, 7.16], [9.877, 5.193, 13.762], [7.658, 13.583, 10.572], [1.084, 3.41, 1.211], [6.85, 1.314, 12.041], [1.914, 7.898, 5.918], [5.156, 9.173, 1.983], [12.471, 6.245, 2.149], [7.36, 0.524, 0.604], [5.246, 3.036, 3.063], [4.789, 5.117, 6.648], [0.841, 12.509, 4.553], [0.148, 9.485, 3.147], [9.796, 13.569, 0.324], [7.572, 5.61, 11.828], [8.37, 5.72, 3.094], [7.855, 10.946, 14.202], [12.168, 10.723, 10.788], [5.774, 5.565, 1.776], [7.52, 7.861, 4.845], [12.43, 7.357, 8.041], [14.202, 10.988, 12.863]], "Te": [[2.887, 11.879, 10.47], [10.225, 13.139, 12.197], [3.074, 3.778, 4.666], [0.325, 5.383, 11.826], [10.004, 2.456, 12.431], [12.945, 3.99, 0.524], [14.219, 9.575, 6.016], [6.33, 10.016, 10.27], [3.484, 9.218, 7.958], [1.806, 13.038, 7.161], [10.459, 2.309, 6.485], [6.786, 8.166, 13.944], [10.374, 9.247, 12.459], [1.634, 0.607, 4.25], [4.786, 7.177, 4.092], [6.917, 7.014, 8.22], [4.79, 3.232, 8.832], [14.015, 13.677, 9.798], [5.829, 12.566, 0.941], [1.376, 5.825, 7.765], [4.01, 1.159, 11.505], [13.58, 8.263, 0.04], [10.553, 6.688, 5.633], [13.946, 4.073, 5.283], [12.437, 0.664, 2.919], [9.299, 13.219, 3.857], [12.257, 10.777, 2.682], [10.421, 9.365, 8.091], [6.081, 4.037, 13.778], [9.074, 2.855, 1.577], [0.947, 13.148, 1.168], [5.338, 14.037, 8.708], [13.947, 8.56, 10.249], [10.779, 5.783, 9.894], [3.852, 1.587, 1.015], [5.267, 14.25, 4.823], [10.787, 13.074, 7.933], [1.832, 2.043, 7.559], [2.879, 6.411, 0.355], [7.252, 10.985, 6.577], [0.454, 6.609, 3.299], [13.146, 3.047, 9.534], [13.494, 0.685, 13.382], [2.838, 10.466, 14.532], [3.828, 10.821, 3.992], [9.583, 7.481, 1.098], [7.127, 3.986, 5.456]]}}, "structure_relaxed_by_dft": {"cubic_cell_side_angstrom": 14.89, "positions_angstrom": {"Ge": [[0.985, 10.821, 8.766], [9.093, 8.248, 10.322], [11.257, 1.487, 0.106], [3.788, 4.901, 13.135], [1.163, 7.498, 13.379], [4.386, 12.941, 13.41], [4.504, 12.295, 6.959], [0.267, 0.977, 2.158], [8.907, 13.304, 6.419], [2.145, 7.087, 9.874], [2.669, 14.887, 13.462], [11.726, 0.658, 11.38], [2.317, 9.846, 12.632], [1.057, 13.413, 11.982], [6.434, 12.059, 12.184], [6.292, 11.622, 4.36], [3.502, 14.231, 2.703]], "Sb": [[8.018, 0.774, 3.485], [4.591, 5.985, 10.728], [9.855, 0.933, 8.834], [4.749, 8.564, 12.14], [7.695, 10.093, 2.627], [11.897, 6.916, 12.687], [7.566, 3.234, 10.135], [9.099, 5.316, 7.569], [13.112, 12.978, 4.593], [13.205, 13.12, 0.101], [13.56, 1.872, 6.92], [11.549, 4.685, 4.323], [0.531, 1.747, 10.227], [1.699, 3.159, 13.372], [7.491, 0.641, 7.049], [9.911, 5.341, 14.097], [7.745, 13.777, 10.58], [0.992, 3.537, 1.343], [6.77, 1.202, 12.116], [1.688, 8.134, 6.112], [5.049, 9.129, 1.883], [12.636, 6.437, 2.231], [7.739, 0.797, 0.602], [5.465, 2.973, 3.168], [4.987, 5.268, 6.783], [1.132, 12.72, 4.575], [0.5, 9.52, 2.21], [9.994, 13.883, 0.3], [7.696, 5.587, 12.032], [8.419, 5.963, 3.051], [7.858, 11.234, 14.328], [12.558, 10.86, 11.152], [5.807, 5.513, 1.807], [7.35, 8.079, 4.693], [12.734, 7.706, 8.268], [14.631, 11.371, 13.166]], "Te": [[2.853, 11.862, 10.808], [10.301, 13.329, 12.423], [3.403, 3.735, 4.915], [0.321, 5.276, 12.056], [10.042, 2.402, 12.727], [13.166, 4.137, 0.683], [14.215, 9.648, 6.539], [6.233, 10.191, 10.391], [3.206, 9.248, 8.278], [1.825, 13.113, 7.31], [10.587, 2.335, 6.443], [6.812, 8.466, 14.114], [10.694, 9.489, 12.841], [1.7, 0.631, 4.37], [4.734, 6.965, 4.082], [7.221, 7.205, 8.455], [4.943, 3.343, 9.014], [14.321, 13.997, 9.971], [6.065, 13.132, 0.712], [1.519, 5.708, 7.628], [3.996, 1.058, 11.381], [14.026, 8.521, 14.827], [10.69, 7.013, 5.797], [14.122, 4.071, 5.256], [12.738, 0.48, 3.081], [9.626, 13.317, 3.864], [12.867, 10.86, 2.664], [10.746, 9.647, 8.541], [6.168, 4.017, 13.937], [9.597, 2.714, 2.145], [0.956, 13.512, 1.143], [5.502, 14.258, 8.674], [14.299, 8.663, 10.606], [10.767, 5.99, 10.257], [3.985, 1.598, 1.166], [5.3, 14.106, 4.885], [10.946, 13.278, 8.041], [1.691, 2.073, 7.772], [3.07, 6.652, 0.146], [7.513, 11.102, 6.672], [0.34, 6.912, 3.351], [13.077, 3.118, 9.414], [13.56, 0.676, 13.515], [3.323, 10.959, 14.888], [3.966, 10.457, 4.327], [9.526, 7.638, 1.004], [7.372, 4.135, 5.648]]}}, "structure_as_vasp_had_left_it": {"cubic_cell_side_angstrom": 14.887, "positions_angstrom": {"Ge": [[0.958, 10.811, 8.763], [9.055, 8.245, 10.347], [11.278, 1.494, 0.129], [3.779, 4.879, 13.114], [1.155, 7.496, 13.37], [4.385, 12.937, 13.379], [4.505, 12.265, 6.963], [0.262, 0.976, 2.16], [8.92, 13.302, 6.407], [2.134, 7.057, 9.852], [2.668, 0.005, 13.468], [11.756, 0.676, 11.367], [2.328, 9.844, 12.652], [1.048, 13.412, 11.989], [6.468, 12.059, 12.202], [6.297, 11.628, 4.352], [3.501, 14.229, 2.704]], "Sb": [[8.011, 0.772, 3.484], [4.594, 5.969, 10.705], [9.854, 0.932, 8.848], [4.76, 8.552, 12.141], [7.714, 10.09, 2.624], [11.897, 6.912, 12.685], [7.579, 3.238, 10.125], [9.072, 5.317, 7.582], [13.121, 12.954, 4.603], [13.198, 13.109, 0.107], [13.547, 1.885, 6.924], [11.508, 4.69, 4.325], [0.547, 1.738, 10.223], [1.682, 3.138, 13.365], [7.499, 0.643, 7.041], [9.912, 5.329, 14.105], [7.772, 13.775, 10.575], [0.982, 3.542, 1.338], [6.795, 1.203, 12.122], [1.679, 8.16, 6.095], [5.069, 9.117, 1.857], [12.606, 6.451, 2.226], [7.741, 0.811, 0.587], [5.476, 2.965, 3.153], [4.964, 5.278, 6.766], [1.153, 12.701, 4.562], [0.505, 9.52, 2.246], [9.99, 13.873, 0.29], [7.699, 5.591, 12.036], [8.418, 5.969, 3.063], [7.877, 11.258, 14.376], [12.542, 10.854, 11.147], [5.811, 5.511, 1.787], [7.328, 8.085, 4.703], [12.683, 7.703, 8.265], [14.623, 11.355, 13.167]], "Te": [[2.861, 11.856, 10.828], [10.334, 13.333, 12.404], [3.4, 3.72, 4.892], [0.312, 5.27, 12.037], [10.049, 2.412, 12.739], [13.148, 4.149, 0.667], [14.191, 9.668, 6.535], [6.259, 10.195, 10.4], [3.199, 9.248, 8.283], [1.829, 13.102, 7.307], [10.581, 2.364, 6.457], [6.826, 8.452, 14.11], [10.671, 9.483, 12.839], [1.694, 0.632, 4.376], [4.715, 6.953, 4.069], [7.187, 7.218, 8.448], [4.945, 3.347, 9.014], [14.313, 13.983, 9.961], [6.057, 13.159, 0.721], [1.544, 5.695, 7.571], [4.012, 1.049, 11.378], [14.028, 8.524, 14.845], [10.658, 7.037, 5.805], [14.098, 4.08, 5.24], [12.731, 0.467, 3.088], [9.633, 13.308, 3.845], [12.852, 10.847, 2.66], [10.708, 9.662, 8.562], [6.163, 4.0, 13.93], [9.598, 2.722, 2.162], [0.961, 13.504, 1.147], [5.515, 14.247, 8.677], [14.281, 8.647, 10.601], [10.76, 5.981, 10.254], [3.977, 1.597, 1.148], [5.291, 14.108, 4.9], [10.972, 13.286, 8.019], [1.7, 2.087, 7.762], [3.079, 6.642, 0.129], [7.534, 11.094, 6.661], [0.315, 6.906, 3.381], [13.092, 3.138, 9.428], [13.579, 0.674, 13.519], [3.336, 10.966, 0.019], [3.981, 10.436, 4.331], [9.543, 7.657, 1.02], [7.363, 4.136, 5.635]]}}, "notes_on_the_results": {"why_null": "Values of youngs_modulus_gpa, bulk_modulus_gpa and shear_modulus_gpa that aren't known to be sound are left out."}, "run_times": ["melt and quench on a learned NEP in LAMMPS, and an anneal on PET-MAD-S 1.6, 6 runs (100 atoms): 1,122 to 1,971 s each on 4 vCPUs (AMD EPYC).", "r²SCAN+rVV10 relaxation in our DFT code, 5 runs (100 atoms): 66 to 88 s each on 8 vCPUs (AMD EPYC).", "r²SCAN optical spectrum and HSE06 levels in our DFT code, 5 runs (100 atoms): 113 to 218 s each on 16 vCPUs (AMD EPYC, Intel Xeon)."]}